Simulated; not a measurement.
{"formula": "Ni7Sn", "space_group": "Fm-3m", "property": "relaxed structure and formation energy", "method": {"name": "r²SCAN", "program": "dft", "known_error": "On magnetic metals in our tests, it missed measured formation enthalpies by 0.08 eV per atom and volumes by 2% on average. Its competing phases and elements may have used any of our builds. Put on one zero, their energies agreed within 0.13 meV per atom in nine of ten, but about one magnetic run in fifty ended in another state."}, "notes": ["A learned potential took the relaxation's first steps, and DFT finished it. No distortion of lower symmetry was looked for, except any that an order of spins or orbitals brings, so the crystal may be unstable against one.", "The values with spin–orbit coupling rest on a further run, with no atom moved and the spins started along c. All the others leave it out.", "The hull is built from a list of measured and predicted phases of these elements, in the same method. Most of those were relaxed by a learned potential and then loosely by DFT, which in a few left the potential's cell as it was.", "In our tests the cohesive energies of 22 transition metals missed by 0.4 eV per atom on average, and a compound carries its elements' errors in proportion.", "The states at the Fermi level are averaged over about 0.1 eV.", "A label such as Ni1 counts that element's sites, in the structure's order.", "The formation energy is relative to ferromagnetic fcc Ni and grey Sn.", "Our list of phases has no other structure of this formula, so none was compared.", "r²SCAN puts grey tin, the reference for Sn, about 0.1 eV per atom too far below white tin, the metal (against the real difference in Mehl et al., arXiv:2010.07168). So a metal's formation energy can be about 0.1 eV too high for each Sn atom, as our fit to measured intermetallics also finds, with a wide scatter. That changes its energy above the hull only where elemental Sn is a competing phase.", "r²SCAN can give a metal moments that are too large, or that the real one lacks, and can choose the wrong order."], "values": {"formation_energy_eV_per_atom": 0.006, "energy_above_hull_meV_per_atom": 73, "cohesive_energy_eV_per_atom": 4.47, "band_gap_eV": 0.0, "states_at_fermi_level_per_eV_per_atom": 0.8, "unenhanced_sommerfeld_coefficient_mJ_per_K2_per_mol_of_atoms": 1.89, "density_g_per_cm3": 9.44, "volume_Å3_per_atom": 11.64, "magnetic_order": "ferromagnetic", "kind_of_order_is_decided_in_this_method": true, "net_moment_μB_per_formula_unit": 3.82, "formation_energy_with_spin_orbit_eV_per_atom": 0.006, "band_gap_with_spin_orbit_eV": 0.0, "states_at_fermi_level_with_spin_orbit_per_eV_per_atom": 0.81, "dimensions_of_bonding": 3, "is_polar": false, "nearest_neighbours_Å": {"Ni–Ni": 2.54, "Ni–Sn": 2.54}, "neighbours": {"Ni1": "12 Ni at 2.54 Å [cuboctahedron]", "Ni2": "10 Ni at 2.54 Å and 2 Sn at 2.54 Å [cuboctahedron]", "Sn": "12 Ni at 2.54 Å [cuboctahedron]"}, "lowest_mixture_of_other_formulas": [{"formula": "Ni", "share_of_atoms": 0.688}, {"formula": "Ni3Sn2", "space_group": "Pnma", "share_of_atoms": 0.312, "formation_energy_eV_per_atom": -0.215, "structure_is_from": "the Materials Project"}], "energy_above_that_mixture_meV_per_atom": 73}, "structure": {"cell": {"a": 7.195}, "sites": [["Ni", "4a", 0, 0, 0], ["Ni", "24d", 0, 0.25, 0.25], ["Sn", "4b", 0.5, 0.5, 0.5]], "relaxed_in": "r²SCAN", "before_relaxation": {"source": "a calculated one from the Alexandria database", "space_group": "Fm-3m", "cell": {"a": 7.267}, "sites": [["Ni", "4a", 0, 0, 0], ["Ni", "24d", 0, 0.25, 0.25], ["Sn", "4b", 0.5, 0.5, 0.5]]}}, "run_times": {"relaxation_and_ground_state": ["The learned potential PET-OMat, first guess at the structure, which DFT may not use (8 atoms): 9 s on 4 vCPUs (AMD EPYC).", "r²SCAN single point, 11 runs: from 5 s (8 atoms, 8×8×8 k-mesh, light settings) to 37 s (16 atoms, 256 k-points, spin-polarised, light settings) on 4 vCPUs (AMD EPYC), summing to 3.4 min.", "r²SCAN single point, 3 runs (16 atoms, 256 k-points, spin-polarised, light settings): 15 to 18 s each on 16 vCPUs (AMD EPYC), summing to 49 s.", "r²SCAN relaxation (8 atoms, 432 k-points, spin-polarised, 4 steps): 16 s on 4 vCPUs (AMD EPYC).", "r²SCAN relaxation, 6 runs (16 atoms, spin-polarised): from 18 s (242 k-points, 5 steps) to 33 s (500 k-points, 3 steps) on 16 vCPUs (AMD EPYC), summing to 2.6 min.", "r²SCAN single point with band energies (8 atoms, 1,024 k-points, bands at 96 k-points, spin-polarised): 11 s on 16 vCPUs (AMD EPYC).", "r²SCAN single point with density of states (8 atoms, 6×6×6 k-mesh, 12×12×12 k-mesh for the density of states, spin-polarised): 15 s on 4 vCPUs (AMD EPYC).", "r²SCAN+SOC single point with density of states (8 atoms, 6×6×6 k-mesh, 12×12×12 k-mesh for the density of states): 31 s on 16 vCPUs (AMD EPYC).", "Together these used 81 vCPU-minutes."]}}